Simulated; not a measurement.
{"material": "Al₀.₅₆₂₅Ga₀.₄₃₇₅As₀.₆₂₅P₀.₃₇₅/Ge on Ge(110)", "family": "junctions between semiconductors of different families", "design": {"substrate": "Ge", "face": "110", "first": "Al0.5625Ga0.4375As0.625P0.375", "second": "Ge"}, "junction": "Al₀.₅₆₂₅Ga₀.₄₃₇₅As₀.₆₂₅P₀.₃₇₅/Ge on Ge(110)", "substrate": "Ge", "face": "110", "method": "VASP. Each layer is strained to the substrate's lattice and relaxed in r²SCAN+rVV10. Its band edges are HSE06's, plus the shift that spin–orbit coupling gives the valence edge in r²SCAN. A superlattice of the two, relaxed in r²SCAN, lines them up. An alloy's conduction edge is the centre of its lowest unfolded valley. Its valence edge comes from the centre of its cell's three top levels, split again by the standard three-band formula, with its parents' calculated splitting under this strain and the cell's own strength of spin–orbit coupling.", "check_against_measurements": {"summary": "Against 14 measured junctions between families, the barrier for holes missed by 0.38 eV on average and by up to 0.75. Ten have germanium or its tin alloy as one side, six of them from one laboratory, and all ten steps came out too large in size. Only two join a III–V to a II–VI, and both came out about 0.2 eV too small. The other two, with silicon and copper chloride, came out 0.6 eV too small, and silicon-rich layers were left out of these rules after that was seen. Ten were measured on (001), where the offset depends on the interface's make-up, and all were calculated on (110). Barriers for electrons missed by 0.34 on average, their changes were no better than predicting none, and the gaps weren't scored.", "properties": {"barrier for holes": {"bar": "missed, with values 0.38 eV off on average against a bar of 0.34, though its error in a change is 0.17 where predicting no change has 0.49", "least_change_taken_as_resolved": "0.65 eV"}}, "failed": {"barrier for electrons": "an error in a change of 0.34 eV, against a bar of 0.17 and 0.33 for predicting no change"}}, "limits": "The atoms are at rest and the interfaces abrupt. Each layer is taken as coherent and uniform, whether or not it could be grown so. This method's gaps are mostly too small, by up to about 0.3 eV in cubic III–V compounds, 0.5 in cubic II–VI ones and 0.9 in ZnO, so it can close a narrow gap that is really open. Real interfaces between families mix and dope each other, which is left out. Against the centre of the top levels in cells of 256 atoms, in r²SCAN without spin–orbit coupling, an alloy's valence edge was mostly within 0.04 eV, but up to 0.12 too low in alloys of very unlike anions, whose highest, partly localised level lay up to 0.18 above it. The small cell also mixes the valleys, so the conduction edge can lie 0.3 eV above the cell's lowest level, and is then uncertain by about 0.1.", "definition": "A barrier is the step in energy that a carrier meets in passing from the first layer into the second, as the mean of the superlattice's two interfaces. For electrons it is the second layer's conduction edge less the first's, and for holes the first layer's valence edge less the second's.", "barriers_eV": {"HSE06": {"electrons": -0.185, "holes": -1.022}, "HSE06 with spin–orbit coupling": {"electrons": -0.185, "holes": -1.072}}, "alignment_as_calculated": "of type I, with both carriers in the second layer, though its smaller barrier is near enough to zero for the method's error to change the type", "first_layer": {"material": "Al0.5625Ga0.4375As0.625P0.375", "cell": "one special quasirandom structure of 32 atoms", "unstrained_a_by_Vegards_law_A": 5.581, "mean_strain_in_plane_percent": 1.24, "strain_along_growth_axis_percent": -0.65, "mean_tensile_stress_in_plane_GPa": 2.1, "mean_bond_lengths_A": {"Al–As": 2.454, "Al–P": 2.395, "Ga–As": 2.457, "Ga–P": 2.39}, "band_gap_eV": {"HSE06": 2.018, "HSE06 with spin–orbit coupling": 1.973}, "HSE06_valleys_above_conduction_edge_eV": {"X": [0.0, 0.0, 0.0], "Δ": [0.08, 0.08, 0.09], "L": [0.31, 0.31, 0.46, 0.46], "Γ": [0.33]}, "splitting_of_top_two_valence_bands_from_its_parents_under_this_strain_eV": 0.107, "small_cells_own_highest_level_above_the_valence_edge_eV": 0.003, "structure_before_relaxing": {"cell_A": [[7.99, 0.0, 0.0], [0.0, 11.3, 0.0], [0.0, 0.0, 7.835]], "symbols": ["Al", "As", "Ga", "P", "Al", "P", "Al", "As", "Al", "As", "Ga", "P", "Al", "As", "Ga", "P", "Ga", "As", "Al", "As", "Al", "P", "Al", "As", "Ga", "As", "Ga", "P", "Ga", "As", "Al", "As"], "positions_A": [[0.0, 0.0, 0.979], [0.0, 1.412, 2.938], [1.998, 2.825, 2.938], [1.998, 4.238, 0.979], [0.0, 0.0, 4.897], [0.0, 1.412, 6.855], [1.998, 2.825, 6.855], [1.998, 4.238, 4.897], [0.0, 5.65, 0.979], [0.0, 7.062, 2.938], [1.998, 8.475, 2.938], [1.998, 9.888, 0.979], [0.0, 5.65, 4.897], [0.0, 7.062, 6.855], [1.998, 8.475, 6.855], [1.998, 9.888, 4.897], [3.995, 0.0, 0.979], [3.995, 1.412, 2.938], [5.993, 2.825, 2.938], [5.993, 4.238, 0.979], [3.995, 0.0, 4.897], [3.995, 1.412, 6.855], [5.993, 2.825, 6.855], [5.993, 4.238, 4.897], [3.995, 5.65, 0.979], [3.995, 7.062, 2.938], [5.993, 8.475, 2.938], [5.993, 9.888, 0.979], [3.995, 5.65, 4.897], [3.995, 7.062, 6.855], [5.993, 8.475, 6.855], [5.993, 9.888, 4.897]]}, "structure_after_relaxing": {"cell_A": [[7.99, 0.0, 0.0], [0.0, 11.3, 0.0], [0.0, 0.0, 7.842]], "symbols": ["Al", "As", "Ga", "P", "Al", "P", "Al", "As", "Al", "As", "Ga", "P", "Al", "As", "Ga", "P", "Ga", "As", "Al", "As", "Al", "P", "Al", "As", "Ga", "As", "Ga", "P", "Ga", "As", "Al", "As"], "positions_A": [[0.005, -0.041, 0.939], [0.014, 1.394, 2.928], [2.0, 2.842, 2.889], [1.996, 4.218, 0.959], [0.05, 0.001, 4.945], [0.014, 1.395, 6.877], [2.001, 2.763, 6.909], [1.995, 4.22, 4.918], [0.052, 5.611, 0.974], [0.016, 7.095, 2.924], [2.0, 8.559, 2.937], [1.999, 9.918, 0.966], [0.003, 5.66, 4.907], [0.014, 7.095, 6.878], [2.001, 8.538, 6.865], [1.997, 9.916, 4.915], [3.99, -0.04, 0.941], [3.981, 1.395, 2.932], [5.991, 2.801, 2.936], [5.994, 4.226, 0.962], [3.942, -0.003, 4.946], [3.981, 1.392, 6.875], [5.989, 2.723, 6.866], [5.995, 4.222, 4.92], [3.94, 5.608, 0.974], [3.98, 7.092, 2.925], [5.992, 8.514, 2.888], [5.992, 9.92, 0.965], [3.991, 5.653, 4.906], [3.984, 7.092, 6.877], [5.994, 8.499, 6.909], [5.99, 9.92, 4.912]]}}, "second_layer": {"material": "Ge", "cell": "four atoms", "unstrained_a_by_Vegards_law_A": 5.65, "mean_strain_in_plane_percent": 0.0, "strain_along_growth_axis_percent": -0.0, "mean_tensile_stress_in_plane_GPa": -0.1, "mean_bond_lengths_A": {"Ge–Ge": 2.447}, "band_gap_eV": {"HSE06": 0.812, "HSE06 with spin–orbit coupling": 0.716}, "HSE06_valleys_above_conduction_edge_eV": {"L": [-0.0, -0.0, 0.0, 0.0], "Γ": [0.09], "Δ": [0.24, 0.24, 0.24], "X": [0.44, 0.44, 0.44]}, "r2SCAN_splitting_of_top_two_valence_bands_eV": 0.0, "structure_before_relaxing": {"cell_A": [[3.995, 0.0, 0.0], [0.0, 5.65, 0.0], [0.0, 0.0, 3.995]], "symbols": ["Ge", "Ge", "Ge", "Ge"], "positions_A": [[0.0, 0.0, 0.999], [0.0, 1.412, 2.996], [1.998, 2.825, 2.996], [1.998, 4.238, 0.999]]}, "structure_after_relaxing": {"cell_A": [[3.995, 0.0, 0.0], [0.0, 5.65, 0.0], [0.0, 0.0, 3.995]], "symbols": ["Ge", "Ge", "Ge", "Ge"], "positions_A": [[0.0, 0.0, 0.999], [0.0, 1.412, 2.996], [1.998, 2.825, 2.996], [1.998, 4.238, 0.999]]}}, "superlattice_before_relaxing": {"cell_A": [[7.99, 0.0, 0.0], [0.0, 11.3, 0.0], [0.0, 0.0, 31.664]], "symbols": ["Al", "As", "Ga", "P", "Al", "P", "Al", "As", "Al", "As", "Ga", "P", "Al", "As", "Ga", "P", "Ga", "As", "Al", "As", "Al", "P", "Al", "As", "Ga", "As", "Ga", "P", "Ga", "As", "Al", "As", "Al", "As", "Ga", "P", "Al", "P", "Al", "As", "Al", "As", "Ga", "P", "Al", "As", "Ga", "P", "Ga", "As", "Al", "As", "Al", "P", "Al", "As", "Ga", "As", "Ga", "P", "Ga", "As", "Al", "As", "Ge", "Ge", "Ge", "Ge", "Ge", "Ge", "Ge", "Ge", "Ge", "Ge", "Ge", "Ge", "Ge", "Ge", "Ge", "Ge", "Ge", "Ge", "Ge", "Ge", "Ge", "Ge", "Ge", "Ge", "Ge", "Ge", "Ge", "Ge", "Ge", "Ge", "Ge", "Ge", "Ge", "Ge", "Ge", "Ge", "Ge", "Ge", "Ge", "Ge", "Ge", "Ge", "Ge", "Ge", "Ge", "Ge", "Ge", "Ge", "Ge", "Ge", "Ge", "Ge", "Ge", "Ge", "Ge", "Ge", "Ge", "Ge", "Ge", "Ge", "Ge", "Ge", "Ge", "Ge"], "positions_A": [[0.005, 11.259, 0.939], [0.014, 1.394, 2.928], [2.0, 2.842, 2.889], [1.996, 4.218, 0.959], [0.05, 0.001, 4.945], [0.014, 1.395, 6.877], [2.001, 2.763, 6.909], [1.995, 4.22, 4.918], [0.052, 5.611, 0.974], [0.016, 7.095, 2.924], [2.0, 8.559, 2.937], [1.999, 9.918, 0.966], [0.003, 5.66, 4.907], [0.014, 7.095, 6.878], [2.001, 8.538, 6.865], [1.997, 9.916, 4.915], [3.99, 11.26, 0.941], [3.981, 1.395, 2.932], [5.991, 2.801, 2.936], [5.994, 4.226, 0.962], [3.942, 11.297, 4.946], [3.981, 1.392, 6.875], [5.989, 2.723, 6.866], [5.995, 4.222, 4.92], [3.94, 5.608, 0.974], [3.98, 7.092, 2.925], [5.992, 8.514, 2.888], [5.992, 9.92, 0.965], [3.991, 5.653, 4.906], [3.984, 7.092, 6.877], [5.994, 8.499, 6.909], [5.99, 9.92, 4.912], [0.005, 11.259, 8.781], [0.014, 1.394, 10.769], [2.0, 2.842, 10.731], [1.996, 4.218, 8.801], [0.05, 0.001, 12.786], [0.014, 1.395, 14.719], [2.001, 2.763, 14.751], [1.995, 4.22, 12.759], [0.052, 5.611, 8.815], [0.016, 7.095, 10.765], [2.0, 8.559, 10.779], [1.999, 9.918, 8.808], [0.003, 5.66, 12.748], [0.014, 7.095, 14.72], [2.001, 8.538, 14.706], [1.997, 9.916, 12.757], [3.99, 11.26, 8.783], [3.981, 1.395, 10.774], [5.991, 2.801, 10.778], [5.994, 4.226, 8.804], [3.942, 11.297, 12.787], [3.981, 1.392, 14.717], [5.989, 2.723, 14.708], [5.995, 4.222, 12.761], [3.94, 5.608, 8.816], [3.98, 7.092, 10.767], [5.992, 8.514, 10.73], [5.992, 9.92, 8.807], [3.991, 5.653, 12.748], [3.984, 7.092, 14.718], [5.994, 8.499, 14.751], [5.99, 9.92, 12.754], [7.99, 0.0, 16.682], [7.99, 1.412, 18.679], [1.998, 2.825, 18.679], [1.998, 4.238, 16.682], [7.99, 0.0, 20.677], [7.99, 1.412, 22.675], [1.998, 2.825, 22.675], [1.998, 4.238, 20.677], [7.99, 0.0, 24.672], [7.99, 1.412, 26.67], [1.998, 2.825, 26.67], [1.998, 4.238, 24.672], [7.99, 0.0, 28.667], [7.99, 1.412, 30.665], [1.998, 2.825, 30.665], [1.998, 4.238, 28.667], [7.99, 5.65, 16.682], [7.99, 7.062, 18.679], [1.998, 8.475, 18.679], [1.998, 9.888, 16.682], [7.99, 5.65, 20.677], [7.99, 7.062, 22.675], [1.998, 8.475, 22.675], [1.998, 9.888, 20.677], [7.99, 5.65, 24.672], [7.99, 7.062, 26.67], [1.998, 8.475, 26.67], [1.998, 9.888, 24.672], [7.99, 5.65, 28.667], [7.99, 7.062, 30.665], [1.998, 8.475, 30.665], [1.998, 9.888, 28.667], [3.995, 0.0, 16.682], [3.995, 1.412, 18.679], [5.993, 2.825, 18.679], [5.993, 4.238, 16.682], [3.995, 0.0, 20.677], [3.995, 1.412, 22.675], [5.993, 2.825, 22.675], [5.993, 4.238, 20.677], [3.995, 0.0, 24.672], [3.995, 1.412, 26.67], [5.993, 2.825, 26.67], [5.993, 4.238, 24.672], [3.995, 0.0, 28.667], [3.995, 1.412, 30.665], [5.993, 2.825, 30.665], [5.993, 4.238, 28.667], [3.995, 5.65, 16.682], [3.995, 7.062, 18.679], [5.993, 8.475, 18.679], [5.993, 9.888, 16.682], [3.995, 5.65, 20.677], [3.995, 7.062, 22.675], [5.993, 8.475, 22.675], [5.993, 9.888, 20.677], [3.995, 5.65, 24.672], [3.995, 7.062, 26.67], [5.993, 8.475, 26.67], [5.993, 9.888, 24.672], [3.995, 5.65, 28.667], [3.995, 7.062, 30.665], [5.993, 8.475, 30.665], [5.993, 9.888, 28.667]]}, "superlattice_after_relaxing": {"cell_A": [[7.99, 0.0, 0.0], [0.0, 11.3, 0.0], [0.0, 0.0, 31.664]], "symbols": ["Al", "As", "Ga", "P", "Al", "P", "Al", "As", "Al", "As", "Ga", "P", "Al", "As", "Ga", "P", "Ga", "As", "Al", "As", "Al", "P", "Al", "As", "Ga", "As", "Ga", "P", "Ga", "As", "Al", "As", "Al", "As", "Ga", "P", "Al", "P", "Al", "As", "Al", "As", "Ga", "P", "Al", "As", "Ga", "P", "Ga", "As", "Al", "As", "Al", "P", "Al", "As", "Ga", "As", "Ga", "P", "Ga", "As", "Al", "As", "Ge", "Ge", "Ge", "Ge", "Ge", "Ge", "Ge", "Ge", "Ge", "Ge", "Ge", "Ge", "Ge", "Ge", "Ge", "Ge", "Ge", "Ge", "Ge", "Ge", "Ge", "Ge", "Ge", "Ge", "Ge", "Ge", "Ge", "Ge", "Ge", "Ge", "Ge", "Ge", "Ge", "Ge", "Ge", "Ge", "Ge", "Ge", "Ge", "Ge", "Ge", "Ge", "Ge", "Ge", "Ge", "Ge", "Ge", "Ge", "Ge", "Ge", "Ge", "Ge", "Ge", "Ge", "Ge", "Ge", "Ge", "Ge", "Ge", "Ge", "Ge", "Ge", "Ge", "Ge"], "positions_A": [[0.003, 11.169, 0.973], [0.014, 1.311, 2.951], [2.003, 2.753, 2.876], [2.003, 4.186, 0.979], [0.05, -0.074, 4.962], [0.013, 1.322, 6.887], [2.001, 2.686, 6.896], [1.994, 4.138, 4.904], [0.054, 5.575, 0.974], [0.018, 7.019, 2.95], [2.003, 8.473, 2.955], [2.006, 9.84, 0.995], [0.003, 5.576, 4.916], [0.013, 7.017, 6.881], [2.001, 8.461, 6.856], [1.997, 9.847, 4.919], [3.994, 11.197, 0.939], [3.981, 1.307, 2.949], [5.988, 2.703, 2.929], [5.988, 4.202, 0.994], [3.943, 11.223, 4.96], [3.982, 1.319, 6.883], [5.989, 2.647, 6.857], [5.995, 4.14, 4.905], [3.938, 5.595, 0.942], [3.979, 7.01, 2.945], [5.988, 8.422, 2.891], [5.986, 9.836, 0.979], [3.99, 5.57, 4.913], [3.984, 7.015, 6.878], [5.994, 8.422, 6.893], [5.991, 9.849, 4.903], [0.004, 11.181, 8.781], [0.013, 1.313, 10.772], [1.999, 2.759, 10.699], [1.994, 4.142, 8.78], [0.05, -0.095, 12.781], [0.006, 1.34, 14.694], [1.999, 2.695, 14.711], [1.994, 4.131, 12.716], [0.052, 5.533, 8.814], [0.017, 7.016, 10.767], [1.999, 8.483, 10.751], [1.999, 9.843, 8.79], [0.004, 5.559, 12.738], [0.014, 7.023, 14.693], [1.998, 8.488, 14.684], [1.997, 9.83, 12.718], [3.992, 11.182, 8.783], [3.982, 1.315, 10.775], [5.992, 2.717, 10.759], [5.994, 4.149, 8.791], [3.943, 11.203, 12.782], [3.988, 1.339, 14.695], [5.991, 2.684, 14.711], [5.996, 4.138, 12.734], [3.939, 5.53, 8.813], [3.979, 7.013, 10.766], [5.992, 8.432, 10.697], [5.993, 9.843, 8.784], [3.99, 5.555, 12.74], [3.983, 7.026, 14.693], [5.995, 8.427, 14.697], [5.991, 9.837, 12.706], [7.986, 0.053, 16.697], [7.99, 1.515, 18.671], [1.997, 2.927, 18.703], [1.997, 4.233, 16.645], [7.99, 0.081, 20.661], [7.991, 1.495, 22.663], [1.998, 2.911, 22.691], [1.997, 4.329, 20.699], [7.991, 0.088, 24.667], [7.989, 1.501, 26.662], [1.997, 2.915, 26.698], [1.997, 4.322, 24.693], [7.993, 0.106, 28.664], [7.995, 1.421, 30.718], [1.994, 2.862, 30.672], [1.997, 4.336, 28.702], [7.992, 5.65, 16.729], [7.987, 7.153, 18.667], [1.997, 8.569, 18.671], [1.998, 9.94, 16.642], [7.99, 5.743, 20.674], [7.991, 7.151, 22.674], [1.998, 8.563, 22.687], [1.997, 9.967, 20.68], [7.991, 5.737, 24.67], [7.99, 7.146, 26.666], [1.997, 8.56, 26.696], [1.997, 9.973, 24.691], [7.991, 5.759, 28.672], [8.0, 7.097, 30.715], [1.994, 8.53, 30.675], [1.997, 9.989, 28.695], [3.998, 0.054, 16.699], [3.995, 1.516, 18.672], [5.993, 2.93, 18.699], [5.992, 4.231, 16.638], [3.995, 0.081, 20.661], [3.994, 1.495, 22.664], [5.993, 2.91, 22.685], [5.993, 4.328, 20.696], [3.995, 0.088, 24.667], [3.996, 1.503, 26.661], [5.994, 2.918, 26.682], [5.993, 4.324, 24.682], [3.993, 0.1, 28.658], [3.991, 1.431, 30.7], [5.998, 2.833, 30.624], [5.994, 4.333, 28.683], [3.992, 5.651, 16.727], [3.998, 7.154, 18.666], [5.993, 8.58, 18.681], [5.991, 9.931, 16.641], [3.995, 5.743, 20.674], [3.995, 7.151, 22.674], [5.993, 8.563, 22.694], [5.993, 9.967, 20.691], [3.995, 5.737, 24.67], [3.996, 7.148, 26.666], [5.993, 8.563, 26.699], [5.993, 9.974, 24.694], [3.995, 5.752, 28.668], [3.986, 7.104, 30.701], [5.996, 8.513, 30.679], [5.994, 9.986, 28.703]]}, "run_times": ["r²SCAN+rVV10 relaxation of a strained layer in VASP, 2 runs (4 to 32 atoms): 65 to 1,344 s each on 16 vCPUs (AMD EPYC, Intel Xeon).", "r²SCAN and HSE06 levels of a strained layer in VASP, 2 runs (4 to 32 atoms): 246 to 1,610 s each on 16 vCPUs (AMD EPYC, Intel Xeon).", "r²SCAN levels of a strained layer, without and with spin–orbit coupling, in VASP, 2 runs (4 to 32 atoms): 62 to 434 s each on 16 vCPUs (Intel Xeon).", "r²SCAN relaxation of the superlattice in VASP (128 atoms): 3,598 s on 60 vCPUs (AMD EPYC)."]}